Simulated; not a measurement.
{"formula": "La2Pd5Ag", "space_group": "I4/mmm", "property": "optical response and colour of a metal", "method": {"name": "r²SCAN", "program": "dft", "known_error": "In our tests on 21 metals, its reflectance near 633 nm missed the measured one by 4 percentage points in the median, but by 19 to 28 in copper, TiN and AuAl₂, and in an earlier test by 38 in VN."}, "notes": ["The spectrum is that of independent particles, without local fields or spin–orbit coupling. The free electrons' damping isn't calculated, but taken as 0.1 eV. The transitions between bands are smeared by 0.1 eV, and their lifetimes, which would smooth peaks and dips, are left out.", "A reflectance is a flat surface's at normal incidence, and the colour is that of its mirror reflection in daylight. They and ε are means over polarisations. The film is free-standing and has that mean ε, and the sunlight is AM1.5G. The sphere is far smaller than the wavelength, and a value for a range is a mean over photon energy.", "r²SCAN misplaces the f levels of La, so the transitions from or to them are unreliable.", "The lowest plasmon is taken as the first energy at which ε₁ rises through zero with an ε₂ under 2, or under 5 if that zero is sharp. The strongest peak of energy loss can lie far higher."], "structure": {"cell": {"a": 6.082, "c": 8.209}, "sites": [["La", "4c", 0, 0.5, 0], ["Pd", "2a", 0, 0, 0], ["Pd", "8f", 0.25, 0.25, 0.25], ["Ag", "2b", 0, 0, 0.5]], "relaxed_in": "r²SCAN", "starting_structure": "a calculated one from the Open Quantum Materials Database"}, "values": {"unscreened_plasma_energy_of_free_electrons_eV": 4.21, "least_unscreened_plasma_energy_over_polarisations_eV": 4.04, "polarisation_of_plasmon_and_onset": "none, as they are those of the mean ε", "lowest_plasmon_eV": 0.85, "interband_onset_eV": null, "width_of_clear_window_above_plasmon_eV": 0.14, "reflectance_percent": {"450 nm": 48, "550 nm": 52, "633 nm": 50, "650 nm": 49}, "permittivity_at_633_nm": {"ε1": 13, "ε2": 21}, "interband_ε2": {"0.5 eV": 0.9, "0.75 eV": 0.01, "1 eV": 1.2, "1.25 eV": 13, "1.5 eV": 18, "2 eV": 21, "3 eV": 14, "5 eV": 11}, "colour_CIELAB": {"L*": 77, "a*": -4, "b*": 3, "C*": 5}, "sunlight_absorbed_by_an_opaque_piece_percent": 50, "daylight_through_a_10_nm_film_percent": 19, "width_of_hyperbolic_range_eV": 0.0, "absorption_of_a_small_sphere_in_water_um2_per_um3": {"400 to 700 nm": 12, "700 to 1350 nm": 3.2}, "mean_interband_ε2_from_800_to_2500_nm": 6.4}, "ground_state": {"method": "r²SCAN", "program": "dft", "energy_above_hull_meV_per_atom": 18, "magnetic_order": "none"}, "notes_on_the_results": {"notes": ["The free electrons' plasma energy is 4.21 eV (4.3 across c and 4.0 along c). With the transitions between bands, the lowest plasmon lies at 0.85 eV, where the mean ε₁ rises through zero and ε₂, with the free electrons' part, is 2.9. With such a loss a zero counts only if its width is under a fifth of its energy, and this one's width is 0.07 eV, which depends on the assumed damping. By axis, the lowest plasmons are: 0.86 eV across c and 0.83 eV along c.", "Up to 8 eV, the mean ε₂ of the transitions between bands has a local peak of 23 at 2.2 eV. It is already over 1 at 0.3 eV, the lowest energy that is looked at, so no onset is given. But it falls under 1 higher up. Counting only energies below 5 eV, it stays there longest from 0.50 eV, and that stretch ends at 0.99 eV. It stays under 1 from the plasmon up to 0.99 eV, which is a clear window of 0.14 eV.", "Between 0.5 and 5 eV, a small sphere of it in water absorbs with its most prominent peak at 0.82 eV, where its cross-section for each volume is 23 μm² per μm³ and ε is −3.4 + 3.3i for the polarisation that absorbs most. By 5 eV that cross-section has risen further, to 47. The sphere's plasmon needs ε₁ near −3.5 and a small ε₂.", "From 2.52 eV to 2.69 eV, ε₁ is negative for one polarisation and positive for another, and that is the widest of several such stretches. But to count as hyperbolic it has to be larger in size than ε₂ in both, and no such range is 0.05 eV wide. Within that stretch it comes nearest at 2.60 eV, where ε is −0.46 + 18i across c and 5.1 + 20i along c."]}, "run_times": {"this_property": ["r²SCAN single point with independent-particle optics (8 atoms, 384 k-points, 192-point k-mesh for the optics, 160 bands, k·p interpolation between the k-points): 92 s on 4 vCPUs (AMD EPYC)."]}}